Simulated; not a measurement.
{"formula": "FeCoSn2", "space_group": "P2/m", "property": "surface energy and work function", "of": {"face": "(1 0 0)", "termination": "half a plane of FeCo, with 3 Sn at 1.25 Å beneath it as cut"}, "method": {"name": "r²SCAN on a slab", "program": "dft", "known_error": "In our r²SCAN tests on four faces of Fe and Ni, work functions were 0.25 to 1.0 eV too low, and Fe's mean surface energy matched measurement; other magnets' are untested."}, "notes": ["The slab was started in the crystal's magnetic order, and no other was tried at the face.", "The surface stress is rough: in our test on one face of a metal, it went from 0.8 to 1.9 N/m with the mesh and the thickness.", "The moments are sizes, for each element's outermost atoms, however deep those lie. Each is within a sphere whose radius is about 0.4 of its atom's shortest bond, so a change in that bond at the face changes the value by that alone.", "The cut leaves half of one plane on each side, and a face that ends in a whole plane can have very different values.", "The slab is bare and stoichiometric. A learned potential (PET-OMat) chose its cut and starting positions, from which r²SCAN relaxed it. A reconstruction may have been missed, and no other thickness was tried.", "The values leave out spin–orbit coupling.", "The remaining notes are on the crystal's structure and ground state.", "r²SCAN puts the magnetic metals Cr, Fe and Co too low in energy beside many of their compounds, so one that has been made can seem unstable, most of all where that element is among its competing phases. r²SCAN puts grey tin, the reference for Sn, about 0.1 eV per atom too far below white tin, the metal (against the real difference in Mehl et al., arXiv:2010.07168). So a metal's formation energy can be about 0.1 eV too high for each Sn atom, as our fit to measured intermetallics also finds, with a wide scatter. That changes its energy above the hull only where elemental Sn is a competing phase.", "r²SCAN can give a metal moments that are too large, or that the real one lacks, and can choose the wrong order."], "caution": "The crystal's structure or ground state is in some doubt; see the notes after the results.", "values": {"surface_energy_J_per_m2": 1.21, "work_function_eV": 4.15, "tensile_surface_stress_averaged_over_directions_N_per_m": 1.3, "outer_atoms_move_out_from_slab_middle_A": {"Fe": -0.2, "Co": -0.3}, "moment_within_spheres_of_topmost_atoms_μB": {"Fe": 2.92, "Co": 1.78}, "their_moment_within_spheres_in_the_crystal_μB": {"Fe": 2.45, "Co": 1.03}}, "structure": {"cell": {"a": 5.176, "b": 4.36, "c": 9.415, "beta": 92.11}, "sites": [["Fe", "1a", 0, 0, 0], ["Fe", "1c", 0, 0, 0.5], ["Fe", "1d", 0.5, 0, 0], ["Co", "1g", 0.5, 0, 0.5], ["Co", "2m", 0.225, 0, 0.7443], ["Sn", "2m", 0.2703, 0, 0.2501], ["Sn", "2n", 0.2444, 0.5, 0.9079], ["Sn", "2n", 0.2599, 0.5, 0.586]], "relaxed_in": "r²SCAN", "starting_structure": "a calculated one from the Materials Project", "slab": {"atoms": 48, "thickness_A": 10.3, "surface_cell": {"a": 8.72, "b": 9.41, "gamma": 90.0}}}, "ground_state": {"method": "r²SCAN", "program": "dft", "energy_above_hull_meV_per_atom": 178, "magnetic_order": "antiferromagnetic"}, "notes_on_the_results": {"notes": ["The cut breaks 12.2 Co–Sn (2.60 to 2.65 Å), 7.3 Fe–Sn (2.68 Å), 4.9 Fe–Co (2.59 to 2.75 Å), 4.9 Sn–Sn (3.02 to 3.11 Å), 2.4 Co–Co (2.75 Å) and 2.4 Fe–Fe (2.59 Å) bonds per nm², for the two new faces together.", "Another cut of this face gives 1.2 J/m².", "The remaining notes are on the crystal's structure and ground state.", "Against the structure on which the magnetic orders were first compared, the lowest one's relaxation strains the crystal by up to 1.7% and shifts atoms by up to 0.09 Å."]}, "run_times": {"this_property": ["The learned potential PET-OMat, first guess at the structure, which DFT may not use (24 atoms): 13 s on 4 vCPUs (Intel Xeon).", "The learned potential PET-OMat, screening and relaxations of candidate slabs, 4 runs (at most 96 atoms): from 50 s (1 face) to 4.0 min (14 faces) on 16 vCPUs, summing to 8.2 min.", "r²SCAN relaxation in a fixed cell, 5 runs (spin-polarised, cell with vacuum): from 5.4 min (48 atoms, 35 k-points, 5 steps) to 38 min (72 atoms, 20 k-points, 11 steps) on 16 vCPUs, summing to 72 min.", "r²SCAN single point, 7 runs (spin-polarised): from 1.8 min (24 atoms, 525 k-points) to 15 min (72 atoms, 35 k-points, cell with vacuum) on 16 vCPUs, summing to 48 min.", "r²SCAN single point (24 atoms, 546 k-points, spin-polarised): 7 s on one H100 GPU.", "Together these used 34 vCPU-hours and 7 s of an H100.", "These runs were for 5 cuts of its faces together."]}}